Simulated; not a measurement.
{"formula": "FeSb2O6", "space_group": "P4_2/mnm", "property": "Raman spectrum", "method": {"name": "harmonic modes at Γ, from force constants by displacements in r²SCAN+U", "program": "The DFT code, with our own scripts for the modes and their symmetries", "known_error": "In our tests on 8 metals, half of 23 measured Raman lines were met within 2.1%, but three were 13 to 15% off."}, "notes": ["Only a few kinds of bond are examined in naming a mode's motion, so it may also stretch others.", "The lines' areas aren't calculated.", "The magnetic order has less symmetry than the atoms, and the modes are averaged over its domains, so any splitting that it causes is left out.", "Scattering by magnons is left out.", "The k-points can move a metal's low modes far: in our tests a denser mesh raised one by half in one metal, and made a large imaginary one real in another.", "The values leave out spin–orbit coupling.", "The remaining notes are on the crystal's structure and ground state.", "r²SCAN+U can choose the wrong magnetic order, or give one to a crystal that really has none."], "caution": "Some of these results are doubtful; see the notes after them.", "structure": {"cell": {"a": 4.688, "c": 9.388}, "sites": [["Fe", "2a", 0, 0, 0], ["Sb", "4e", 0, 0, 0.3322], ["O", "4f", 0.3119, 0.3119, 0], ["O", "8j", 0.2999, 0.2999, 0.3254]], "relaxed_in": "r²SCAN+U (U = 2.5 eV on Fe)", "starting_structure": "a calculated one from the Materials Project"}, "values": {"lines_allowed_by_symmetry": 16, "strongest_line_cm-1": null, "strongest_line_percent_of_area": null, "strongest_line_efficiency_1e-9_per_cm_per_sr": null, "total_efficiency_1e-9_per_cm_per_sr": null, "lines": [{"frequency_cm-1": 109, "symmetry": "Eg", "kinetic_energy_and_motion": "Sb 87%"}, {"frequency_cm-1": 116, "symmetry": "B1g", "kinetic_energy_and_motion": "O 100%"}, {"frequency_cm-1": 233, "symmetry": "Eg", "kinetic_energy_and_motion": "Sb 57%, O 43%"}, {"frequency_cm-1": 246, "symmetry": "B2g", "kinetic_energy_and_motion": "Sb 79%, O 21%"}, {"frequency_cm-1": 280, "symmetry": "Eg", "kinetic_energy_and_motion": "O 55%, Sb 45%"}, {"frequency_cm-1": 302, "symmetry": "B1g", "kinetic_energy_and_motion": "O 100%"}, {"frequency_cm-1": 309, "symmetry": "A1g", "kinetic_energy_and_motion": "Sb 98%"}, {"frequency_cm-1": 452, "symmetry": "Eg", "kinetic_energy_and_motion": "O 96%; stretches Fe–O and Sb–O"}, {"frequency_cm-1": 490, "symmetry": "A1g", "kinetic_energy_and_motion": "O 99%; stretches Fe–O"}, {"frequency_cm-1": 531, "symmetry": "Eg", "kinetic_energy_and_motion": "O 98%; stretches Sb–O"}, {"frequency_cm-1": 561, "symmetry": "B2g", "kinetic_energy_and_motion": "O 86%; stretches Fe–O"}, {"frequency_cm-1": 628, "symmetry": "A1g", "kinetic_energy_and_motion": "O 100%; stretches Sb–O"}, {"frequency_cm-1": 637, "symmetry": "Eg", "kinetic_energy_and_motion": "O 94%; stretches Sb–O"}, {"frequency_cm-1": 700, "symmetry": "B2g", "kinetic_energy_and_motion": "O 96%; stretches Sb–O and Fe–O"}, {"frequency_cm-1": 709, "symmetry": "A1g", "kinetic_energy_and_motion": "O 99%; stretches Sb–O and Fe–O"}, {"frequency_cm-1": 777, "symmetry": "B2g", "kinetic_energy_and_motion": "O 97%; stretches Sb–O"}], "optical_modes_by_where_symmetry_allows_them": {"Raman": "4A1g + 2B1g + 4B2g + 6Eg", "infrared": "4A2u + 8Eu", "neither Raman nor infrared": "A1u + 2A2g + 5B1u + B2u"}}, "ground_state": {"method": "r²SCAN+U", "program": "dft", "energy_above_hull_meV_per_atom": 0, "magnetic_order": "antiferromagnetic", "kind_of_order_is_decided_in_this_method": false}, "notes_on_the_results": {"notes": ["In r²SCAN+U the crystal has no gap, so any laser would be in resonance.", "A separate calculation of its harmonic spectrum, by frozen waves, found no imaginary mode at its own wavevectors.", "The remaining notes are on the crystal's structure and ground state.", "The magnetic order is undecided, since the lowest states are too close to rank with confidence.", "The crystal comes out as a metal with its U, which suits insulators: a U favours moments, and an order of charges or orbitals that would open a gap can be missed."]}, "run_times": {"this_property": ["r²SCAN+U finite-difference Γ-point phonons with their ground state (36 atoms, 224 k-points, spin-polarised): 2.2 h on 32 vCPUs (AMD EPYC)."]}}